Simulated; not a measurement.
{"formula": "BaSr5Ca2", "space_group": "Pbam", "property": "electric field gradients and quadrupole couplings", "method": {"name": "r²SCAN", "program": "dft", "known_error": "In our tests on 74 crystals, 83 quadrupole couplings of various elements lay typically 10% from the measured ones, and within 25% four times in five, though small ones can be far off."}, "notes": ["The gradients are for atoms at rest. Vzz is the tensor's principal value of largest size. A coupling is the size of eQVzz/h, for the isotope's tabulated quadrupole moment Q (Stone, IAEA, INDC(NDS)-0833, 2021). A site's number counts its element's sites in the structure's order."], "caution": "Some of these results are doubtful; see the notes after them.", "structure": {"cell": {"a": 8.514, "b": 17.011, "c": 5.986}, "sites": [["Ba", "2a", 0, 0, 0], ["Sr", "2c", 0, 0.5, 0], ["Sr", "4g", 0.0009, 0.252, 0], ["Sr", "4h", 0.2474, 0.6265, 0.5], ["Ca", "4h", 0.2482, 0.3729, 0.5]], "relaxed_in": "r²SCAN", "starting_structure": "a calculated one from the Alexandria database"}, "values": {"sites": {"Ba": {"Vzz_1e21_V_per_m2": 1.5, "asymmetry": 0.65, "isotope": "137Ba", "quadrupole_coupling_size_MHz": 8.56, "highest_NQR_line_MHz": 4.57}, "Sr1": {"Vzz_1e21_V_per_m2": 1.16, "asymmetry": 0.09, "isotope": "87Sr", "quadrupole_coupling_size_MHz": 8.56, "highest_NQR_line_MHz": 1.43}, "Sr2": {"Vzz_1e21_V_per_m2": 0.77, "asymmetry": 0.01, "isotope": "87Sr", "quadrupole_coupling_size_MHz": 5.69, "highest_NQR_line_MHz": 0.948}, "Sr3": {"Vzz_1e21_V_per_m2": -0.83, "asymmetry": 0.2, "isotope": "87Sr", "quadrupole_coupling_size_MHz": 6.16, "highest_NQR_line_MHz": 1.02}, "Ca": {"Vzz_1e21_V_per_m2": -0.19, "asymmetry": 0.16, "isotope": "43Ca", "quadrupole_coupling_size_MHz": 0.191, "highest_NQR_line_MHz": 0.041}}}, "ground_state": {"method": "r²SCAN", "program": "dft", "energy_above_hull_meV_per_atom": 34, "magnetic_order": "none"}, "notes_on_the_results": {"notes": ["At Ba, a coarser mesh of k-points changes the gradient by 6%.", "At Sr1, Sr2, Sr3 and Ca, a coarser mesh of k-points may change the gradient by up to a quarter, or by 0.04 × 10²¹ V/m² where it is small."]}, "run_times": {"this_property": ["r²SCAN single point with electric field gradients, 2 runs (16 atoms): 17 s (96 k-points) and 20 s (216 k-points) on 16 vCPUs (AMD EPYC)."]}}